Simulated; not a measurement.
{"formula": "Eu3WO6(BO3)", "space_group": "P6_3", "property": "spontaneous polarisation and its reversal", "method": {"name": "r²SCAN, by the Berry phase along a path from a relaxed non-polar structure, at 0 K", "program": "The DFT code, with our own scripts for that structure, the path, the branch and the barrier", "known_error": "In our tests on 22 ferroelectric phases, the polarisation at 0 K was typically 28% from the one measured at finite temperature and usually too high, by half or more in all five with barriers under 5 meV per atom. At worst it was 6.6 times the measured one in SrBi₂Ta₂O₉ and 3.5 times in Sn₂P₂S₆, or 1.9 and 2.3 times other published values, which we took up only after seeing those misses. No measurement tests the barrier or the field."}, "notes": ["The polarisation is the change from the reference, a non-polar structure halfway to the reversed crystal, on the one branch that the Berry phase follows over 7 points of a path from there to the crystal, which are interpolated and not relaxed. It is the charge that this route carries, and one that moves other atoms, or turns whole molecules, can give another size or the opposite sign.", "The reference was relaxed with its symmetry held, and is given with its own axes, origin and order of sites.", "The shifts of the crystal's sites run from the reference to the crystal, and are measured from the mean of the O atoms.", "The reference is the top of the path. Another route could be easier.", "The ideal field comes from the path's steepest slope of the energy against the polarisation, with the whole crystal turning over at once. Real crystals switch at far lower fields, by moving the walls between domains, if they don't break down first.", "Of three far references that were found, DFT was given only the two that a learned potential, PET-OMat, chose after relaxing each itself. No value here is the potential's.", "References were sought only in the crystal's primitive cell. An antipolar order that needs a larger cell wasn't tried, and could lie far lower, even below the crystal.", "The values leave out spin–orbit coupling.", "The remaining notes are on the crystal's structure and ground state.", "r²SCAN puts Eu's filled 4f levels too high, which narrows the gap of a compound of divalent Eu or closes it, and its volume can be 5% too small. It also binds trivalent Eu too weakly, by about 0.6 eV for each Eu atom beyond its usual error, in our test against measurement.", "Beside the open 4f shell of trivalent Ce, Eu or Yb, the gap in r²SCAN usually opens at the 4f levels, and was 4 to 8 times too narrow in our tests on five oxides.", "r²SCAN can choose the wrong magnetic order, or give one to a crystal that really has none."], "caution": "Some of these results are doubtful; see the notes after them.", "values": {"spontaneous_polarisation_μC_per_cm2": 34.5, "switching_barrier_upper_bound_meV_per_atom": 24.4, "polar_well_depth_upper_bound_meV_per_atom": 24.4, "ideal_switching_field_upper_bound_MV_per_cm": 14.2, "its_components_along_the_axes_μC_per_cm2": {"c": -34.5}, "quanta_between_branches_μC_per_cm2": {"c": 25.2}, "shifts_along_the_polarisation_Å": {"Eu": 0.36, "W": 0.23, "B": -0.46, "O1": -0.42, "O2": 0.25, "O3": 0.17}, "reference_band_gap_eV": 0.35, "reference_energy_above_the_crystal_meV_per_atom": 24.4, "reference_structure": {"space_group": "P6_3/m", "cell": {"a": 8.539, "c": 5.299}, "sites": [["Eu", "6h", 0.3704, 0.0894, 0.25], ["W", "2c", "1/3", "2/3", 0.25], ["B", "2a", 0, 0, 0.25], ["O", "6h", 0.0413, 0.8622, 0.25], ["O", "12i", 0.1551, 0.5029, 0.017]]}}, "structure": {"cell": {"a": 8.576, "c": 5.391}, "sites": [["Eu", "6c", 0.087, 0.365, 0], ["W", "2b", "1/3", "2/3", 0.5245], ["B", "2a", 0, 0, 0.1513], ["O", "6c", 0.0494, 0.1793, 0.6441], ["O", "6c", 0.1431, 0.6293, 0.7533], ["O", "6c", 0.176, 0.693, 0.3026]], "relaxed_in": "r²SCAN", "starting_structure": "a calculated one from the Materials Project"}, "ground_state": {"method": "r²SCAN", "program": "dft", "energy_above_hull_meV_per_atom": 14, "magnetic_order": "ferromagnetic", "kind_of_order_is_decided_in_this_method": false}, "notes_on_the_results": {"notes": ["The path has a gap at every point that was calculated.", "The search went on to far references, which take a large shear, or a shift of over 1.2 Å for some atom or 0.56 Å as a root mean square. Their paths' values are printed only for comparison, since a real crystal may well not switch by so long a route.", "A far one, in space group P6_3/m, lies 498 meV per atom above the crystal. Its unrelaxed path's barrier is 498 meV per atom, and it carries 185 μC/cm².", "A far one, in space group P6_3/mmc, lies 329 meV per atom above the crystal. It gives no polarisation, since it came out with no gap, or one under 0.15 eV, which in a magnet may be a failing of the calculation.", "The remaining notes are on the crystal's structure and ground state.", "Its Eu has a moment of about 6 μB, which marks it as trivalent, or nearly so. The real trivalent ion has no moment in its ground state, since its orbital moment, which is left out here, cancels its spin. r²SCAN also puts its one empty majority-spin 4f level at or just above the Fermi level, which closes any real gap or makes it far too narrow.", "The magnetic order is undecided, since the lowest states are too close to rank with confidence."]}, "run_times": {"this_property": ["r²SCAN relaxation, 5 runs (28 atoms, spin-polarised): from 13 s (63 k-points, 2 steps) to 67 s (96 k-points, 13 steps) on 16 vCPUs (AMD EPYC), summing to 3.4 min.", "r²SCAN single point, 3 runs (28 atoms, spin-polarised): from 21 s (175 k-points) to 35 s (360 k-points) on 16 vCPUs, summing to 81 s.", "r²SCAN single point with band energies, 4 runs (28 atoms, spin-polarised): from 16 s (144 k-points, bands at 3 k-points) to 67 s (144 k-points, bands at 71 k-points) on 16 vCPUs, summing to 2.6 min.", "r²SCAN single point with Berry-phase polarisation, 29 runs (28 atoms, spin-polarised): from 41 s to 88 s (both of those: 54 k-points) on 4 vCPUs, summing to 28 min.", "The learned potential PET-OMat, screening of polarisation-switching paths (28 atoms, 3 paths): 14 s on 4 vCPUs (Intel Xeon).", "Together these used 3.8 vCPU-hours."]}}